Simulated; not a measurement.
{"formula": "Mn2Pt9Ga", "space_group": "P4/mmm", "property": "electric field gradients and quadrupole couplings", "method": {"name": "r²SCAN", "program": "dft", "known_error": "These runs use the DFT code's usual PAW data, as the ground state did."}, "notes": ["The gradients are for atoms at rest. Vzz is the tensor's principal value of largest size. A coupling is the size of eQVzz/h, for the isotope's tabulated quadrupole moment Q (Stone, IAEA, INDC(NDS)-0833, 2021). A site's number counts its element's sites in the structure's order.", "Spin–orbit coupling is left out, which can move the gradients at and beside Pt. In our tests it moved some heavy elements' by next to nothing, and Bi's in Bi₂Se₃ by over half.", "The gradients are those of the magnetic state, whose order, uneven filling of the orbitals or slight distortion can give a site a gradient or an asymmetry that the structure's symmetry forbids. Where it makes a site's atoms differ, the largest is given. An NQR line leaves out the hyperfine field of that order, which would split it.", "The remaining notes are on the crystal's structure and ground state.", "r²SCAN can give a metal moments that are too large, or that the real one lacks, and can choose the wrong order."], "caution": "Some of these results are doubtful; see the notes after them.", "structure": {"cell": {"a": 3.915, "c": 11.699}, "sites": [["Mn", "2g", 0, 0, 0.333], ["Pt", "1c", 0.5, 0.5, 0], ["Pt", "2e", 0, 0.5, 0.5], ["Pt", "2h", 0.5, 0.5, 0.3324], ["Pt", "4i", 0, 0.5, 0.166], ["Ga", "1a", 0, 0, 0]], "relaxed_in": "r²SCAN", "starting_structure": "a calculated one from the Alexandria database"}, "values": {"sites": {"Mn": {"Vzz_1e21_V_per_m2": -0.21, "asymmetry": 0.0, "isotope": "55Mn", "quadrupole_coupling_size_MHz": 1.71, "highest_NQR_line_MHz": 0.513}, "Pt1": {"Vzz_1e21_V_per_m2": -11.1, "asymmetry": 0.0, "Vzz_axis": "along c"}, "Pt2": {"Vzz_1e21_V_per_m2": -3.65, "asymmetry": 0.29, "Vzz_axis": "at right angles to c"}, "Pt3": {"Vzz_1e21_V_per_m2": -4.2, "asymmetry": 0.0, "Vzz_axis": "along c"}, "Pt4": {"Vzz_1e21_V_per_m2": -9.29, "asymmetry": 0.15, "Vzz_axis": "at right angles to c"}, "Ga": {"Vzz_1e21_V_per_m2": -0.25, "asymmetry": 0.0, "isotope": "69Ga", "quadrupole_coupling_size_MHz": 1.04, "highest_NQR_line_MHz": 0.522}}}, "ground_state": {"method": "r²SCAN", "program": "dft", "energy_above_hull_meV_per_atom": 11, "magnetic_order": "ferromagnetic"}, "notes_on_the_results": {"notes": ["At Pt2, a coarser mesh of k-points changes the gradient by 6%.", "At Pt3, a coarser mesh of k-points changes the gradient by 6%.", "By Löwdin's projections in the DFT code, Pt1's d orbitals hold 8.96 electrons, and dxy + dx²−y² − (dxz + dyz)/2 − dz² is +0.05, with z along the axis of Vzz; Pt3's d orbitals hold 9.01 electrons, and dxy + dx²−y² − (dxz + dyz)/2 − dz² is +0.10, with z along the axis of Vzz; Pt4's d orbitals hold 8.99 electrons, and dxy + dx²−y² − (dxz + dyz)/2 − dz² is +0.07, with z along the axis of Vzz. These counts move charge from anions to cations, so they compare only between sites with like neighbours, and to about 0.03 electron. A positive imbalance makes Vzz more positive, but uneven p orbitals, which aren't counted, often outweigh it.", "The gradient at Pt1, Pt2, Pt3 and Pt4 is what is left of large parts that cancel.", "At Mn and Ga, a coarser mesh of k-points may change the gradient by up to a quarter, or by 0.04 × 10²¹ V/m² where it is small.", "We haven't compared a gradient at Pt1, Pt2, Pt3 and Pt4 with measurement, so the known error doesn't cover it."]}, "run_times": {"this_property": ["r²SCAN single point with electric field gradients (12 atoms, 1,024 k-points, spin-polarised): 57 s on 16 vCPUs (Intel Xeon).", "r²SCAN single point with electric field gradients on a coarser k-mesh as a check (12 atoms, 486 k-points, spin-polarised): 3.1 min on 4 vCPUs (Intel Xeon).", "r²SCAN single point (12 atoms, 648 k-points, spin-polarised): 44 s on 16 vCPUs (AMD EPYC).", "Together these used 39 vCPU-minutes."]}}